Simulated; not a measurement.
{"formula": "Ni2In2Ga", "space_group": "Immm", "property": "electric field gradients and quadrupole couplings", "method": {"name": "r²SCAN", "program": "our DFT code", "known_error": "In our tests on 74 crystals, 83 quadrupole couplings of various elements lay typically 10% from the measured ones, and within 25% four times in five, though small ones can be far off."}, "notes": ["The gradients are for atoms at rest. Vzz is the tensor's principal value of largest size. A coupling is the size of eQVzz/h, for the isotope's tabulated quadrupole moment Q (Stone, IAEA, INDC(NDS)-0833, 2021).", "Spin–orbit coupling is left out, which can move the gradients at and beside In. In our tests it moved some heavy elements' by next to nothing, and Bi's in Bi₂Se₃ by over half.", "The gradient at Ni is less sure than the known error says. In our repeats of gradients over 0.3 × 10²¹ V/m² that passed our other checks, our DFT code's and VASP's sizes differed by over a quarter at 17 of 48 sites of Ni and 12 of 44 of Ir, against 4% of all others."], "caution": "Some of these results are doubtful; see the notes after them.", "values": {"sites": {"Ni": {"Vzz_1e21_V_per_m2": -3.1, "asymmetry": 0.76, "isotope": "61Ni", "quadrupole_coupling_size_MHz": 12.2, "highest_NQR_line_MHz": 6.64}, "In": {"Vzz_1e21_V_per_m2": 4.68, "asymmetry": 0.98, "isotope": "115In", "quadrupole_coupling_size_MHz": 87.4, "highest_NQR_line_MHz": 13.4}, "Ga": {"Vzz_1e21_V_per_m2": 14.8, "asymmetry": 0.74, "Vzz_axis": "along c", "isotope": "69Ga", "quadrupole_coupling_size_MHz": 61.1, "highest_NQR_line_MHz": 33.2}}}, "structure": {"cell": {"a": 3.892, "b": 5.166, "c": 7.935}, "sites": [["Ni", "4g", 0, 0.2578, 0], ["In", "4i", 0, 0, 0.3034], ["Ga", "2b", 0, 0.5, 0.5]], "relaxed_in": "r²SCAN", "starting_structure": "a calculated one from the Alexandria database"}, "ground_state": {"method": "r²SCAN", "program": "our DFT code", "energy_above_hull_meV_per_atom": 69, "magnetic_order": "none"}, "notes_on_the_results": {"notes": ["By Löwdin's projections, Ga's p orbital along the axis of Vzz holds 0.56 electrons, and the two across it 0.84 each on average. These counts move charge from anions to cations, so they compare only between sites with like neighbours, and to about 0.03 electron. In our tests such counts followed large changes of a gradient, but not always those of about 10%.", "At Ni and In, a coarser mesh of k-points may change the gradient by up to a quarter, or by 0.04 × 10²¹ V/m² where it is small.", "Where the asymmetry is near 1, Vzz's sign and axis say little."]}, "run_times": {"this_property": ["Our DFT code, r²SCAN single point with electric field gradients (5 atoms, 6,144 k-points): 15 s on 16 vCPUs (AMD EPYC).", "Our DFT code, r²SCAN single point with electric field gradients (5 atoms, 2,304 k-points): 28 s on 4 vCPUs (AMD EPYC).", "Our DFT code, r²SCAN single point (5 atoms, 1,200 k-points): 19 s on 4 vCPUs (AMD EPYC).", "Together these used 7.1 vCPU-minutes."]}}